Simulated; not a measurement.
{"film": "amorphous In–Zn oxide (In:Zn = 1:3)", "defect": "an oxygen vacancy", "method": "Plane-wave PAW DFT in VASP 6.6.1, with the potentials In_d, Ga_d_GW, Zn, O and H, at 450 eV, in a periodic amorphous cell of about 72 metal atoms, made self-consistent at the one k-point (¼, ¼, ¼). Each run begins with a rough one in PBEsol, which in a charged cell gives a BRMIX warning, as it starts from neutral atoms. Every run is a single point at a structure that r²SCAN relaxed in our DFT code, in a cell that a learned potential had quenched. A defect's structure is a minimum from a search about one site. It needn't be the lowest there, nor its charge the stable one. The cell has one defect for about 100 O, and a uniform background cancels any charge. Its O are matched to the perfect film's by the least movement, which also names any vacant site, and a distance from the defect is from the nearest of that site and its H. The O K edge is the absorption of X-rays by one O's 1s electron, in the dipole approximation, as the mean of three polarisations. The cell is made self-consistent, without spin, with a whole 1s electron or half of one taken from that O and from the cell, in the meta-GGA r²SCAN or LAK. With that density held, the empty levels are found at four special k-points. A line's energy is its level, plus the cost in total energy of the whole hole in the same functional, plus one constant for each method, which puts crystalline ZnO's highest peak at 537.6 eV, the median of seven published spectra, which span 1.1 eV. Lines are Gaussians, 1 eV wide at half height, and there are no vibrations or excitations of a second electron. Everything is for 528 to 548 eV. The edge is where the cross-section first reaches 0.25 Mb, the mean energy is weighted by it, and a peak is a maximum that stands out by 3% of the highest. An initial-state shift is the depth of r²SCAN's 1s level with no hole, less the mean in the perfect cell. For that, the levels of the half of the atoms that lie furthest from the defect are aligned with the perfect cell's. The O is the hydroxyl's, or at a vacancy the one within 4 Å whose level the vacancy changes most, up or down. It's compared with the O at the same site of the perfect film. A film's spectrum would be the mean over all its O. In, Ga and Zn count as bonded to O within 2.65, 2.35 and 2.5 Å, and to H within 2.45, 2.2 and 2.25, and H to O within 1.3.", "film's_making": "The film is modelled by 7 cubic, periodic and stoichiometric cells of 153 atoms, with no surface and no hydrogen of their own. A learned potential cooled each from a melt, at 30 K/ps from 1,900 to 700 K, at no pressure. Most compositions were cooled more slowly, but those like this one then tend to crystallise. 3 more of this film's cells were dropped for beginning to crystallise. r²SCAN relaxed the cells to zero pressure, though a cube keeps a shear stress of about 1 GPa, and aged them: it put a vacancy (neutral, and +2) or a proton at each O, or a hydride beside each metal atom, relaxed, undid that and relaxed again, and kept any form that was over 0.04 eV lower with no O–O or metal–metal bond. A wider search can still find lower ones. A sputtered or ALD film isn't made so, and its structure may differ.", "known_errors": "At three sites in r²SCAN with a whole hole, a 3×3×3 mesh in place of the four k-points changed the cross-section by 1% on average, and moved the edge and peaks by at most 0.1 eV, though a faint peak can come or go. No larger cell was tried, and no second code has repeated a spectrum.", "lab_check": "Six measured peaks of crystalline β-Ga₂O₃, In₂O₃ and Mg(OH)₂ were compared with our nearest ones. On the scale that we had fixed beforehand, from the highest peaks of ZnO and MgO, r²SCAN's with a whole hole were 1.0 eV off on average, or 30% of the peaks' spacing, which misses our bar of 15%. That matched different peaks of MgO, so after seeing the spectra we set the scale here on ZnO alone. On it the miss is 0.5 eV (15%) with a whole hole in either functional, which is no fresh test. Half a hole does as well on the oxides, but gives no separate first peak in the hydroxide. The heights weren't checked, and we found no measured spectrum of a film like these or of a defect.", "series": "O K edges: oxygen vacancies in amorphous In–Zn oxide (In:Zn = 1:3)", "cell": {"name": "cell 2, site 141", "atoms_with_no_defect": "In18 Zn54 O81", "side_Å": 12.27, "film's_density_g/cm³": 6.03}, "charge": "0", "metals_about_the_vacant_site_in_the_perfect_film": "InZn3", "atoms_within_4_Å_of_the_defect_or_described_below,_by_their_numbers_in_this_cell,_xyz_in_Å": "the vacant site: 0.00 0.00 0.00; Zn 18: 0.33 -1.26 1.21; Zn 56: 0.07 1.68 0.60; Zn 32: -1.81 0.03 -0.10; In 6: 1.40 0.05 -1.66; O 86: 1.37 -1.79 -0.36; O 143: -2.23 -0.13 1.91; Zn 61: 2.75 0.36 1.45; O 128: 1.92 2.12 1.34; O 142: 1.80 -0.97 2.51; O 91: -2.70 1.48 -1.09; O 90: 0.16 -1.60 -2.84; O 120: 0.22 1.42 -2.95; O 137: -0.10 3.32 -0.50; O 136: 3.36 -0.02 -0.40; O 150: -2.98 -1.34 -0.99; Zn 34: 0.49 -3.04 -1.55; O 76: -0.56 -2.78 2.13; O 133: -0.79 2.83 2.09; O 77: 2.49 2.13 -1.61; Zn 30: -1.60 1.23 3.12; Zn 57: -1.74 1.61 -3.02; In 15: -2.01 -1.83 -2.80; Zn 44: 3.36 -1.91 -0.52; Zn 31: -2.06 3.27 -0.68; O 121: -1.39 -3.53 -1.04", "about_this_form": ["In r²SCAN this form's highest filled level lies 0.3 to 0.7 eV under the conduction edge. ", "The film doesn't go back once this defect is undone, so its changes include a lasting rearrangement."], "O": "atom 90", "is": "the most changed O within 4 Å", "neighbours_(and_how_many_O_each_metal_has)": "Zn at 1.96 Å (4 O), In at 2.18 Å (6 O), In at 2.26 Å (6 O), In at 2.38 Å (6 O)", "from_the_defect_Å": 3.27, "in_the_perfect_film": "Zn at 1.92 Å (4 O), In at 2.23 Å (6 O), In at 2.24 Å (5 O), In at 2.38 Å (6 O)", "moved_from_there_Å": 0.17, "initial-state_shift_in_r²SCAN_eV": -0.37, "of_which_the_change_from_the_perfect_film_eV": -0.42, "absorption_in_the_perfect_film": {"cross-section_in_Mb_at_every_0.5_eV_from_528_eV": {"r²SCAN, whole hole": "0.00 0.00 0.00 0.00 0.01 0.02 0.08 0.22 0.48 0.80 1.06 1.06 0.92 0.79 0.69 0.62 0.62 0.67 0.72 0.78 0.81 0.78 0.65 0.54 0.54 0.50 0.40 0.37 0.35 0.31 0.27 0.26 0.27 0.29 0.31 0.32 0.32 0.33 0.34 0.35 0.36", "r²SCAN, half a hole": "0.00 0.00 0.00 0.01 0.02 0.06 0.15 0.31 0.51 0.80 1.08 1.13 1.01 0.87 0.76 0.72 0.77 0.82 0.86 0.94 1.02 0.98 0.80 0.77 0.74 0.62 0.54 0.50 0.42 0.35 0.32 0.32 0.33 0.35 0.36 0.35 0.35 0.36 0.38 0.40 0.39", "LAK, whole hole": "0.00 0.00 0.00 0.00 0.01 0.03 0.08 0.22 0.49 0.80 1.05 1.04 0.91 0.78 0.67 0.60 0.60 0.64 0.68 0.75 0.78 0.75 0.63 0.52 0.52 0.49 0.40 0.36 0.35 0.31 0.27 0.25 0.26 0.28 0.30 0.31 0.31 0.32 0.33 0.34 0.35"}, "peaks_in_eV_(and_Mb)": {"r²SCAN, whole hole": "533.2 (1.09), 538.0 (0.81)", "r²SCAN, half a hole": "533.3 (1.14), 538.1 (1.03)", "LAK, whole hole": "533.2 (1.08), 538.0 (0.78)"}, "edge_eV": {"r²SCAN, whole hole": 531.58, "r²SCAN, half a hole": 531.34, "LAK, whole hole": 531.56}, "mean_energy_eV": {"r²SCAN, whole hole": 538.06, "r²SCAN, half a hole": 538.15, "LAK, whole hole": 538.03}}, "absorption_with_the_defect": {"cross-section_in_Mb_at_every_0.5_eV_from_528_eV": {"r²SCAN, whole hole": "0.00 0.00 0.00 0.00 0.03 0.09 0.23 0.45 0.70 0.83 0.75 0.67 0.61 0.57 0.55 0.58 0.61 0.62 0.75 0.90 0.93 0.84 0.70 0.65 0.63 0.58 0.51 0.46 0.41 0.35 0.32 0.31 0.29 0.29 0.29 0.29 0.30 0.30 0.30 0.31 0.31", "r²SCAN, half a hole": "0.00 0.00 0.01 0.03 0.08 0.18 0.34 0.54 0.77 0.86 0.87 0.76 0.63 0.61 0.64 0.67 0.65 0.71 0.85 1.02 1.09 0.96 0.88 0.86 0.83 0.76 0.69 0.59 0.48 0.43 0.40 0.37 0.37 0.36 0.34 0.34 0.34 0.34 0.35 0.34 0.33", "LAK, whole hole": "0.00 0.00 0.00 0.00 0.03 0.10 0.24 0.46 0.70 0.80 0.71 0.65 0.60 0.56 0.55 0.57 0.59 0.60 0.72 0.86 0.88 0.80 0.67 0.63 0.63 0.58 0.50 0.45 0.40 0.35 0.32 0.31 0.28 0.28 0.28 0.28 0.29 0.29 0.30 0.30 0.30"}, "peaks_in_eV_(and_Mb)": {"r²SCAN, whole hole": "532.5 (0.83), 537.8 (0.93)", "r²SCAN, half a hole": "532.8 (0.87), 537.9 (1.10)", "LAK, whole hole": "532.4 (0.80), 537.8 (0.89)"}, "edge_eV": {"r²SCAN, whole hole": 531.05, "r²SCAN, half a hole": 530.74, "LAK, whole hole": 531.02}, "mean_energy_eV": {"r²SCAN, whole hole": 538.15, "r²SCAN, half a hole": 538.2, "LAK, whole hole": 538.14}}, "change_from_the_perfect_film_eV": {"edge": {"r²SCAN, whole hole": -0.53, "r²SCAN, half a hole": -0.59, "LAK, whole hole": -0.54}, "mean energy": {"r²SCAN, whole hole": 0.09, "r²SCAN, half a hole": 0.05, "LAK, whole hole": 0.11}}, "run_times": ["r²SCAN ground state, with core levels and field gradients, in VASP, 2 runs (152 to 153 atoms): 330 to 473 s each on 16 vCPUs (Intel Xeon).", "r²SCAN single point with a core hole, and its absorption at that density, in VASP, 2 runs (152 to 153 atoms): 923 to 1,745 s each on 16 vCPUs (AMD EPYC, Intel Xeon).", "r²SCAN single point with half a core hole, and its absorption at that density, in VASP, 2 runs (152 to 153 atoms): 877 to 1,056 s each on 16 vCPUs (Intel Xeon).", "LAK single point with a core hole, and its absorption at that density, in VASP, 2 runs (152 to 153 atoms): 1,462 to 1,661 s each on 16 vCPUs (AMD EPYC, Intel Xeon).", "LAK ground state, with core levels and field gradients, in VASP, 2 runs (152 to 153 atoms): 454 to 732 s each on 16 vCPUs (Intel Xeon)."]}